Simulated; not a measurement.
{"formula": "RbNa2BiF6", "space_group": "R3", "property": "spin–orbit splittings at the band edges", "method": {"name": "r²SCAN with spin–orbit coupling", "program": "dft", "known_error": "In our tests on 11 semiconductors with no atom heavier than tellurium, r²SCAN's split-off energies were typically 5% under the measured ones (in Carrier and Wei, arXiv:cond-mat/0403409), while its gaps are usually too narrow, and its spin splittings have had only one test against measurement (Sakano et al., arXiv:1205.3005)."}, "notes": ["The bands, and so the gap, were made self-consistent with spin–orbit coupling, with no atom moved.", "Coordinates of k are in the reciprocal axes of the conventional cell.", "The remaining notes are on the crystal's structure and ground state.", "Without spin–orbit coupling, the gap in r²SCAN of a compound of Pb, Bi or Po can be far wider than the real one, as it is in PbTe and Bi₂Te₃.", "With spin–orbit coupling a gap in r²SCAN is usually too narrow, so it needn't be nearer the real one than the gap without."], "structure": {"cell": {"a": 6.12, "c": 15.097}, "sites": [["Rb", "3a", 0, 0, 0], ["Na", "3a", 0, 0, 0.2307], ["Na", "3a", 0, 0, 0.7443], ["Bi", "3a", 0, 0, 0.526], ["F", "9b", 0.0327, 0.3322, 0.8164], ["F", "9b", 0.1232, 0.7416, 0.2953]], "relaxed_in": "r²SCAN", "starting_structure": "a calculated one from the Alexandria database"}, "values": {"r²SCAN_gap_without_the_coupling_eV": 5.38, "r²SCAN_gap_with_the_coupling_eV": 4.79, "valence_top_at": "near k = (0.21, 0.21, 1.5)", "conduction_bottom_at": "near k = (0.04, 0.04, 1.5)", "valence_spin_splitting_meV": 2, "conduction_spin_splitting_meV": 29, "conduction_spin_splitting_coefficient_α_eV_Å": 0.17}, "ground_state": {"method": "r²SCAN", "program": "dft", "energy_above_hull_meV_per_atom": 16, "magnetic_order": "none"}, "notes_on_the_results": {"notes": ["Without the coupling, the conduction edge at the zone-boundary point k = (0, 0, 1.5) has three levels within 1.54 eV. With it, the second pair of levels there lies 1.72 eV higher than the first, and the third 2.65 eV higher. The closest fit to one threefold level has a split-off energy of 1.72 eV. That doesn't count as a value, since levels so far apart may be unrelated, and fit by chance.", "Without the coupling, the valence edge isn't a threefold level that lies clear of the other bands, so it gets no split-off energy.", "Spins at the valence edge: the band's two branches lie 2.5 meV apart. The edge is a valley away from the k-points at which time reversal makes them meet, so it has no linear coefficient.", "Spins at the conduction edge: the band's two branches lie 29 meV apart. The edge lies 0.086 Å⁻¹ from the zone-boundary point k = (0, 0, 1.5), where time reversal makes them meet, and 5.1 meV lower than the band there. Near that point they part by 2αk, with a linear coefficient α of 0.17 eV Å across [0 0 1] and 0.07 along it. The spins mix Rashba's pattern with a radial one. Their component along any one axis makes up at most 49% of their squared length, with each direction of k weighted by its splitting squared. Rashba's pattern makes up 19% of the spins' squared length, with the same weights."]}, "run_times": {"this_property": ["r²SCAN+SOC single point with band energies (10 atoms, 4×4×4 k-mesh, with a search for the band edges over many further k-points): 10 s on 16 vCPUs (AMD EPYC)."]}}